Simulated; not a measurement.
{"formula": "Cs2NaAs", "space_group": "P6_3/mmc", "property": "band gap", "method": {"name": "HSE06, without phonons or spin–orbit coupling, but for the values that name the coupling", "program": "dft", "known_error": "In our tests on 27 semiconductors to which it gave under 1 eV, HSE06 missed the measured gap by 0.2 eV on average."}, "caution": "The crystal's structure or ground state is in some doubt; see the notes after the results.", "values": {"band_gap_eV": 0.96, "gap_type": "indirect", "valence_top_at": "H", "conduction_bottom_at": "Γ", "least_direct_gap_eV": 1.0, "least_direct_gap_at": "Γ", "band_gap_with_spin_orbit_eV": 0.94}, "structure": {"cell": {"a": 5.436, "c": 12.195}, "sites": [["Cs", "4f", "1/3", "2/3", 0.5898], ["Na", "2b", 0, 0, 0.25], ["As", "2c", "1/3", "2/3", 0.25]], "relaxed_in": "r²SCAN+rVV10", "starting_structure": "a calculated one, made by putting other elements into a structure from the Materials Project or the Crystallography Open Database and relaxing it with the learned potential PET-OMat"}, "ground_state": {"method": "r²SCAN+rVV10", "program": "dft", "energy_above_hull_meV_per_atom": 0, "band_gap_eV": 0.69, "magnetic_order": "none"}, "notes_on_the_results": {"notes": ["The gap with spin–orbit coupling is HSE06's, less the 0.02 eV that the coupling takes from the gap in r²SCAN on this structure.", "The remaining notes are on the crystal's structure and ground state.", "The crystal's relaxation moved far from the starting structure."]}, "run_times": {"this_property": ["HSE06 single point with band energies (8 atoms, 75 k-points, bands at 6 k-points): 23 s on 16 vCPUs (Intel Xeon).", "r²SCAN single point, 2 runs (8 atoms): 12 s (50 k-points) and 15 s (147 k-points) on 4 vCPUs (Intel Xeon).", "r²SCAN single point with band energies, 3 runs (8 atoms, 108 k-points): from 10 s (bands at 12 k-points) to 18 s (bands at 61 k-points) on 4 vCPUs (Intel Xeon), summing to 39 s.", "r²SCAN+SOC single point with band energies (8 atoms, 75 k-points, with a search for the band edges over many further k-points): 16 s on 16 vCPUs (Intel Xeon).", "Together these used 15 vCPU-minutes.", "Of these, the runs added for a study of the band edges with spin–orbit coupling (methods run: r²SCAN, r²SCAN+SOC) used 8.7 vCPU-minutes.", "A calculation may also rest on runs that weren't added for it."]}}